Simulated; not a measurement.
{"formula": "CoNi4Al5", "space_group": "P4/mmm", "property": "orbital make-up of the electronic states", "method": {"name": "r²SCAN, with Löwdin's projections of the states", "program": "our DFT code", "known_error": "In our tests on 61 crystals, our DFT code and VASP agreed within 0.05 eV on a centre and 1 point on a share nine times in ten, but another choice of orbitals often changes a share by 10 to 60% of itself, and typically moves a centre by 0.1 eV, or by 0.3 for an early metal's d and 0.7 for a metal's p."}, "notes": ["Our DFT code projects the states on free atoms' orbitals, made orthogonal by Löwdin's method, and our own script averages over energy, so counts and shares are approximate.", "A shell's centre is the mean energy of the middle 80% of its filled states, over all its element's atoms, and its marks are the means around their 10% and 90% points. Its count includes its share of the bonds, so a formally empty shell has one too.", "Energies are from the Fermi level, and states are counted down to −12 eV, or −17 for Al 3p. A shell may have gaps between its marks, so its centre is a mean and needn't be a level. Weight in a distant band can pull a mark far out, and the centre too.", "Densities of states are of both spins, and are converged to about 5%, except beside narrow peaks and in dips. Those at the Fermi level are averaged over about 0.1 eV, so beside a steep edge they take in its tail.", "The rest of the states lies in shells that aren't named, such as most elements' outer s, or in no orbital, as between the atoms. Most metals' empty p shells aren't projected on, so their neighbours' counts and shares take in part of that weight.", "The remaining notes are on the crystal's structure and ground state.", "r²SCAN puts the magnetic metals Cr, Fe and Co too low in energy beside many of their compounds, so one that has been made can seem unstable, most of all where that element is among its competing phases.", "r²SCAN can give a metal moments that are too large, or that the real one lacks, and can choose the wrong order."], "caution": "The crystal's structure or ground state is in some doubt; see the notes after the results.", "structure": {"cell": {"a": 2.863, "c": 14.246}, "sites": [["Co", "1a", 0, 0, 0], ["Ni", "2g", 0, 0, 0.1987], ["Ni", "2g", 0, 0, 0.3986], ["Al", "1d", 0.5, 0.5, 0.5], ["Al", "2h", 0.5, 0.5, 0.0972], ["Al", "2h", 0.5, 0.5, 0.299]], "relaxed_in": "r²SCAN", "starting_structure": "a calculated one from the Alexandria database"}, "values": {"filled_shells": {"Co 3d": {"electrons_per_atom": 8.1, "centre_eV": -1.93, "lower_mark_eV": -3.9, "upper_mark_eV": -0.8}, "Ni 3d": {"electrons_per_atom": 9.0, "centre_eV": -2.42, "lower_mark_eV": -4.1, "upper_mark_eV": -1.1}, "Al 3p": {"electrons_per_atom": 2.4, "centre_eV": -4.53, "lower_mark_eV": -8.5, "upper_mark_eV": -1.3}}, "states_at_the_fermi_level_per_eV_per_atom": 0.38, "mean_states_per_eV_per_atom_in_ranges_from_the_fermi_level": {"−1.5 to 0 eV": 0.63, "−0.3 to 0 eV": 0.46, "0 to 0.3 eV": 0.34, "0 to 1.5 eV": 0.28}, "shares_at_the_fermi_level_percent": {"Ni 3d": 46, "Al 3p": 28, "Co 3d": 13, "the rest": 12}, "states_at_the_fermi_level_per_eV_per_atom_of_its_element": {"Co 3d": 0.51, "Ni 3d": 0.44, "Al 3p": 0.21}}, "ground_state": {"method": "r²SCAN", "program": "our DFT code", "energy_above_hull_meV_per_atom": 5, "magnetic_order": "ferromagnetic", "kind_of_order_is_decided_in_this_method": false}, "notes_on_the_results": {"notes": ["Within 1.5 eV of the Fermi level the density of states, per eV and atom and averaged over about 0.1 eV, is highest (1.03) at the lower end of that range. Within 1.5 eV of the Fermi level it is lowest (0.21) at +1.00 eV.", "The remaining notes are on the crystal's structure and ground state.", "The magnetic order is undecided, since the lowest states are too close to rank with confidence."]}, "run_times": {"this_property": ["Our DFT code, r²SCAN single point with density of states (10 atoms, 432 k-points, 2,645-point k-mesh for the density of states, spin-polarised): 32 s on 16 vCPUs (AMD EPYC)."]}}